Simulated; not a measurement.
{"formula": "CrOF", "space_group": "P2_1/c", "property": "Bader charges", "method": {"name": "r²SCAN+U (U = 1 eV on Cr), with Bader's analysis of the density", "program": "our DFT code", "known_error": "In our tests on over 100 crystals, our DFT code's and VASP's mean charges of an element differed by 0.01 e in the median, and by about 0.3 e at most, in perchlorates, where our DFT code's match a calculation with all the electrons."}, "notes": ["A Bader charge is not an oxidation state: in a salt it's usually smaller, and in an alloy it also counts how the atoms share the space.", "Our own script averages the atoms' charges, and gives any maximum of the density on a bond between two like atoms of a non-metal or metalloid to those atoms.", "The remaining notes are on the crystal's structure and ground state.", "In our tests on oxides, the gap in r²SCAN with a U missed measured ones by 0.5 eV on average, and was about as often too wide as too narrow.", "r²SCAN+U can choose the wrong magnetic order, or give one to a crystal that really has none."], "structure": {"cell": {"a": 5.02, "b": 4.498, "c": 5.529, "beta": 91.33}, "sites": [["Cr", "4e", 0.2259, 0.0157, 0.3535], ["O", "4e", 0.0826, 0.2238, 0.6172], ["F", "4e", 0.4199, 0.7439, 0.1125]], "relaxed_in": "r²SCAN+U (U = 1 eV on Cr)", "starting_structure": "a calculated one from the Materials Project"}, "values": {"mean_charges_e": {"Cr": 1.93, "O": -1.16, "F": -0.77}, "mean_basin_volumes_Å3": {"Cr": 7.9, "O": 11.9, "F": 11.5}}, "ground_state": {"method": "r²SCAN+U", "program": "our DFT code", "energy_above_hull_meV_per_atom": 69, "magnetic_order": "antiferromagnetic"}, "notes_on_the_results": {"notes": ["The remaining notes are on the crystal's structure and ground state.", "Another structure of this formula, one from the Materials Project in space group Pmmn, lies 34 meV per atom below the crystal."]}, "run_times": {"this_property": ["Our DFT code, r²SCAN+U single point with Bader charges (12 atoms, 320 k-points, spin-polarised): 53 s on 16 vCPUs (Intel Xeon)."]}}